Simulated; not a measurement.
{"formula": "Na3Sr7Pt2", "space_group": "Cmmm", "property": "orbital make-up of the electronic states", "method": {"name": "r²SCAN, with Löwdin's projections of the states", "program": "our DFT code", "known_error": "In our tests on 61 crystals, our DFT code and VASP agreed within 0.05 eV on a centre and 1 point on a share nine times in ten, but another choice of orbitals often changes a share by 10 to 60% of itself, and typically moves a centre by 0.1 eV, or by 0.3 for an early metal's d and 0.7 for a metal's p."}, "notes": ["Our DFT code projects the states on free atoms' orbitals, made orthogonal by Löwdin's method, and our own script averages over energy, so counts and shares are approximate.", "A shell's centre is the mean energy of the middle 80% of its filled states, over all its element's atoms, and its marks are the means around their 10% and 90% points. Its count includes its share of the bonds, so a formally empty shell has one too.", "Energies are from the Fermi level, and states are counted down to −12 eV. A shell may have gaps between its marks, so its centre is a mean and needn't be a level. Weight in a distant band can pull a mark far out, and the centre too.", "Densities of states are of both spins, and are converged to about 5%, except beside narrow peaks and in dips. Those at the Fermi level are averaged over about 0.1 eV, so beside a steep edge they take in its tail.", "The rest of the states lies in shells that aren't named, such as most elements' outer s, or in no orbital, as between the atoms. Most metals' empty p shells aren't projected on, so their neighbours' counts and shares take in part of that weight.", "The empty d shell of Sr is projected on for the shares, and not for the counts.", "The d shell of Sr is wide enough to take in part of the neighbours' states, so its weight at the Fermi level can be too high.", "These states are calculated without spin–orbit coupling, which would split Pt 5d."], "structure": {"cell": {"a": 5.979, "b": 29.781, "c": 5.981}, "sites": [["Na", "2a", 0, 0, 0], ["Na", "4i", 0, 0.2041, 0], ["Sr", "2c", 0.5, 0, 0.5], ["Sr", "4i", 0, 0.3993, 0], ["Sr", "4j", 0, 0.102, 0.5], ["Sr", "4j", 0, 0.3004, 0.5], ["Pt", "4j", 0, 0.3991, 0.5]], "relaxed_in": "r²SCAN", "starting_structure": "a calculated one from the Alexandria database"}, "values": {"filled_shells": {"Pt 5d": {"electrons_per_atom": 9.6, "centre_eV": -3.12, "lower_mark_eV": -3.3, "upper_mark_eV": -2.9}}, "states_at_the_fermi_level_per_eV_per_atom": 0.47, "mean_states_per_eV_per_atom_in_ranges_from_the_fermi_level": {"−1.5 to 0 eV": 0.52, "−0.3 to 0 eV": 0.52, "0 to 0.3 eV": 0.57, "0 to 1.5 eV": 1.01}, "shares_at_the_fermi_level_percent": {"Sr 4d": 60, "Pt 5d": 2, "the rest": 38}, "states_at_the_fermi_level_per_eV_per_atom_of_its_element": {"Sr 4d": 0.49, "Pt 5d": 0.054}}, "ground_state": {"method": "r²SCAN", "program": "our DFT code", "energy_above_hull_meV_per_atom": 10, "magnetic_order": "none"}, "notes_on_the_results": {"notes": ["Within 1.5 eV of the Fermi level the density of states, per eV and atom and averaged over about 0.1 eV, is highest (1.71) at +1.15 eV. It stays above half of that from +0.58 to +1.48 eV. Within 1.5 eV of the Fermi level it is lowest (0.31) at the lower end of that range."]}, "run_times": {"this_property": ["Our DFT code, r²SCAN single point with density of states, 2 runs (12 atoms, 6×6×6 k-mesh, 11×11×11 k-mesh for the density of states): 1.9 to 2.5 min each on 16 vCPUs (Intel Xeon).", "Of these, the runs added for the analysis of the shells (methods run: r²SCAN) used 41 vCPU-minutes.", "Of these, the runs added for the analysis of the Fermi level (methods run: r²SCAN) used 30 vCPU-minutes.", "A calculation may also rest on runs that weren't added for it."]}}